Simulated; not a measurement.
{"formula": "Ta2CoP", "space_group": "Amm2", "property": "orbital make-up of the electronic states", "method": {"name": "r²SCAN, with Löwdin's projections of the states", "program": "our DFT code", "known_error": "In our tests on 61 crystals, our DFT code and VASP agreed within 0.05 eV on a centre and 1 point on a share nine times in ten, but another choice of orbitals often changes a share by 10 to 60% of itself, and typically moves a centre by 0.1 eV, or by 0.3 for an early metal's d and 0.7 for a metal's p."}, "notes": ["Our DFT code projects the states on free atoms' orbitals, made orthogonal by Löwdin's method, and our own script averages over energy, so counts and shares are approximate.", "A shell's centre is the mean energy of the middle 80% of its filled states, over all its element's atoms, and its marks are the means around their 10% and 90% points. Its count includes its share of the bonds, so a formally empty shell has one too.", "Energies are from the Fermi level, and states are counted down to −12 eV, or −17 for Ta 5d and P 3p. A shell may have gaps between its marks, so its centre is a mean and needn't be a level. Weight in a distant band can pull a mark far out, and the centre too.", "Densities of states are of both spins, and are converged to about 5%, except beside narrow peaks and in dips. Those at the Fermi level are averaged over about 0.1 eV, so beside a steep edge they take in its tail.", "The rest of the states lies in shells that aren't named, such as most elements' outer s, or in no orbital, as between the atoms. Most metals' empty p shells aren't projected on, so their neighbours' counts and shares take in part of that weight.", "These states are calculated without spin–orbit coupling, which would split Ta 5d.", "The remaining notes are on the crystal's structure and ground state.", "r²SCAN puts the magnetic metals Cr, Fe and Co too low in energy beside many of their compounds, so one that has been made can seem unstable, most of all where that element is among its competing phases."], "caution": "The crystal's structure or ground state is in some doubt; see the notes after the results.", "structure": {"cell": {"a": 3.479, "b": 3.461, "c": 9.438}, "sites": [["Ta", "2a", 0, 0, 0], ["Ta", "2b", 0.5, 0, 0.3076], ["Co", "2a", 0, 0, 0.7255], ["P", "2b", 0.5, 0, 0.5847]], "relaxed_in": "r²SCAN", "starting_structure": "a calculated one from the Alexandria database"}, "values": {"filled_shells": {"Ta 5d": {"electrons_per_atom": 4.1, "centre_eV": -2.88, "lower_mark_eV": -6.8, "upper_mark_eV": -0.5}, "Co 3d": {"electrons_per_atom": 7.9, "centre_eV": -2.13, "lower_mark_eV": -4.3, "upper_mark_eV": -0.5}, "P 3p": {"electrons_per_atom": 3.6, "centre_eV": -5.57, "lower_mark_eV": -7.4, "upper_mark_eV": -2.4}}, "states_at_the_fermi_level_per_eV_per_atom": 0.8, "mean_states_per_eV_per_atom_in_ranges_from_the_fermi_level": {"−1.5 to 0 eV": 0.86, "−0.3 to 0 eV": 0.84, "0 to 0.3 eV": 0.67, "0 to 1.5 eV": 0.42}, "shares_at_the_fermi_level_percent": {"Ta 5d": 53, "Co 3d": 34, "P 3p": 4, "the rest": 9}, "states_at_the_fermi_level_per_eV_per_atom_of_its_element": {"Ta 5d": 0.84, "Co 3d": 1.09, "P 3p": 0.12}}, "ground_state": {"method": "r²SCAN", "program": "our DFT code", "energy_above_hull_meV_per_atom": 92, "magnetic_order": "antiferromagnetic"}, "notes_on_the_results": {"notes": ["Within 1.5 eV of the Fermi level the density of states, per eV and atom and averaged over about 0.1 eV, is highest (1.10) at −0.70 eV. Within 1.5 eV of the Fermi level it is lowest (0.11) at +1.10 eV.", "The remaining notes are on the crystal's structure and ground state.", "Another structure of this formula, one from OQMD in space group P2_1/m, lies 70 meV per atom below the crystal.", "DFT often gives a metal weak moments that the real one lacks, so this one's may not be real."]}, "run_times": {"this_property": ["Our DFT code, r²SCAN single point with density of states (8 atoms, 605 k-points, 4,000-point k-mesh for the density of states, spin-polarised): 1.9 min on 16 vCPUs (Intel Xeon)."]}}